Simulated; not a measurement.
{"formula": "MgSnN2", "space_group": "Pna2_1", "property": "point defect", "of": {"defect": "Al on Mg's site"}, "method": {"name": "HSE06 supercell at one k-point, with the atoms held where r²SCAN left them after a search in PBEsol, and corrected for its size", "program": "VASP 6.6.1, with our DFT code for the band gap and the permittivities, and pydefect 0.10.1 for the correction", "known_error": "Twenty donors' levels were 0.13 eV from measured ones on average, but the eight deeper than 0.1 eV were 0.3 off and the worst 1.2."}, "notes": ["Charges from +1 to −1 were calculated, in a supercell of 64 atoms whose images lie 10.6 Å apart. There, at one mean-value k-point, away from Γ, VASP relaxed ten defect structures with PBEsol, and then, with r²SCAN, the best at each charge that the defect held. A relaxation stops, often at its first step in the second functional, once it is predicted to gain under 4 meV more in the first or 8 meV in the second, and that gain is counted. One that runs out of steps may have up to 50 meV left. The size correction (after Kumagai and Oba) uses a static permittivity of 8.8 to 10.4 by axis.", "Only the nearest neighbours are listed, so longer bonds may be left out.", "A shallow level's depth isn't the hybrid's own, since the model takes its mass and permittivity from the study in r²SCAN.", "The remaining notes are on the crystal's structure and ground state.", "The gap in r²SCAN is typically 20 to 30% too narrow, by our tests."], "caution": "Some of these results are doubtful; see the notes after them.", "values": {"host_band_gap_eV": 2.27, "stable_charges": [1, 0], "transition_levels": [{"charges": "+1/0", "above_valence_band_eV": 2.24, "below_conduction_band_eV": 0.03, "kind": "shallow donor"}]}, "structure": {"cell": {"a": 5.913, "b": 6.878, "c": 5.477}, "sites": [["Mg", "4a", 0.0831, 0.1246, 0], ["Sn", "4a", 0.0834, 0.6257, 0.0029], ["N", "4a", 0.0788, 0.6221, 0.382], ["N", "4a", 0.0852, 0.1276, 0.3843]], "relaxed_in": "r²SCAN", "starting_structure": "a calculated one from the Materials Project"}, "ground_state": {"method": "r²SCAN", "program": "our DFT code", "energy_above_hull_meV_per_atom": 0, "magnetic_order": "none"}, "notes_on_the_results": {"notes": ["VASP then ran HSE06 on two of the defect's structures and on the perfect cell, with the atoms held. Those are the states that were stable in r²SCAN or might become so, and the hybrid hasn't tested any other charge. The valence-band top is the perfect cell's highest level, moved by r²SCAN's step from its k-point to the true top, and the gap of 2.3 eV is HSE06's by our DFT code. These values leave out spin–orbit coupling, which hardly changes the ground state's gap.", "As the Fermi level rises through the gap, the defect's charge goes from +1 to 0. (+1/0) is shallow: no deeper state of its electron was found, and a hydrogen-like model with a calculated band mass of 0.19 free-electron masses binds it by roughly 0.029 eV. No negative state was found to be stable in the gap.", "Counting from the valence-band top, the study from r²SCAN's energies, in the same gap, has (+1/0) shallow, about 0.029 eV from the conduction-band bottom by a hydrogen-like model.", "At a charge of +1, it has 4 N at 1.94 Å, where Mg had 4 N at 2.10 Å.", "In HSE06 some of the charge is in a band at a charge of 0, so that state is left out.", "At a charge of −1 the extra electrons spread widely from each of the search's usual starting structures that settled in PBEsol, whose conduction band lies too low. So four distorted starting structures were relaxed again at a k-point where that band lies 0.84 eV higher. None gave a settled structure with those electrons localised in the gap. A DX centre isn't ruled out.", "These further numbers aren't settled. A state at a charge of 0 isn't counted, since some of the charge is in a band. If it is counted, then by HSE06's own states, at +1 and 0, (+1/0) lies 0.59 eV inside the conduction band. The energy of so spread an electron depends on the cell. At its one k-point, the perfect crystal's lowest empty level lies 0.99 eV above the conduction-band bottom, and the electron gains up to 0.15 eV by exchange with itself."]}, "run_times": {"this_property": ["Our DFT code, r²SCAN single point (16 atoms, 48 k-points): 25 s on 4 vCPUs (AMD EPYC 7R43).", "Our DFT code, HSE06 single point (16 atoms, 54 k-points): 64 s on 16 vCPUs (Intel Xeon).", "Our DFT code, r²SCAN single point with band energies (16 atoms, 108 k-points, bands at 4 k-points): 27 s on 4 vCPUs (Intel Xeon Platinum 8488C).", "Our DFT code, r²SCAN DFPT Γ-point phonons, permittivity and Born charges with their ground state (16 atoms, 72 k-points, 294-point k-mesh for the density and further k-points of its own for the field's response): 64 s on 16 vCPUs (AMD EPYC).", "pydefect, finite-size charge corrections, 10 runs: 1 to 2 s each on 4 vCPUs, summing to 18 s.", "Its runs, timed or not, include those on the perfect crystal, and the semilocal search for the defect's structures."]}}